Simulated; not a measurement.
{"step": "Hf(cyclo[CCHCHCHCH])(N(CH3)2)3* → Hf(N(CH3)2)3* + cyclo[CCHCHCHCH]*", "face": "HfN(100)", "about": "Part of a network of reactions for the thermal atomic layer deposition of HfN on itself. The slab was cut from the crystal at rev-vdW-DF2's lattice (a = 4.529 Å), and is 6.9 Å thick, with its lowest 50% of atoms held and Hf and N outermost. In rev-vdW-DF2 it had the lowest surface energy of 6 endings with the film's own formula, of 6 low-index faces that aren't polar, each in its smallest cell. In rev-vdW-DF2's tests of this slab with Cl, CO and an adatom, a finer k-mesh than the energies' moved an energy of adsorption by up to 0.02 eV (1.1%), a wider cell (where the site was the same) by 0.01 eV (0.6%), and more held layers by 0.07 eV (3.0%), where the percentages are of those energies' mean size. Its low work function can bring the program's warning of density in the vacuum, but 7.5 Å more vacuum moved the energies of NH₃, NH₂ and Br by at most 0.001 eV (0.1% of their binding). Vibrations are taken on a rigid slab, so by the reduced mass the stretch of a bond to one of its N, other than H's, can be a quarter or more too low.", "method": "Plane-wave PAW DFT in our DFT code. rev-vdW-DF2 made the structures and vibrations, from starts that learned potentials proposed, and r²SCAN+rVV10, optB88-vdW and RPBE are single points on those structures. optB88-vdW is close kin to rev-vdW-DF2, so their agreement shows little, and RPBE has no dispersion, so it binds large fragments too weakly. A star marks what is adsorbed. Each fragment is alone in its cell on a clean face, where a film that grows is crowded and rough. Energies are electronic, with no zero-point energy unless they say so. The slab is Hf60N60, with its lowest 60 atoms held, in a cell of 1.54 nm² by 27.5 Å, with a dipole correction. Its k-mesh is 2×2 shifted for structures and 3×3 shifted for energies, which are extrapolated from a Gaussian smearing of 0.2 eV. Each energy had a search for lower electronic states. rev-vdW-DF2's also tested for a magnet, and the other methods have spin only where it found one. Wavenumbers are with the slab held still, so by the reduced mass the stretch of a bond to one of its atoms is too low, by up to about half where that atom is much the lighter. Reactants and products are each at their lowest found, and apart, from runs that aren't among those timed here. Atoms count as bonded within 1.22 times the sum of their covalent radii plus 0.1 Å, and hollows of different stacking aren't told apart.", "search": "The learned potential PET-MAD began 32 scans, and refined the lowest, which it also tried at 24 other places. Another learned potential climbed from 32 copies of the lowest tops. DFT tried 2 of the lowest paths, and a lower one may exist. Moves between sites and conformers are taken to be faster than the step. One calculator jumped between all these structures, which is the likely cause of any warning on its trajectory's energy.", "known_errors": ["Against 15 barriers of small molecules on Ru, Rh, Ir and NiAl, derived from measurements (three are those of functionals that match molecular beams, one of them RPBE), the mean absolute error was 0.41 eV (46% of the mean size) in rev-vdW-DF2, 0.50 (55%) in r²SCAN+rVV10, 0.35 (39%) in optB88-vdW and 0.16 (18%) in RPBE. On average rev-vdW-DF2 put the 7 from the gas 0.56 eV (77%) too low, the 5 splittings on the surface 0.29 eV (31%) too low and the 3 recombinations 0.28 eV (22%) too high. In rev-vdW-DF2, 29 differences between them of over 0.2 eV (0.87 on average) were 58% off, and 86% had the right sign. So rev-vdW-DF2 missed our pass mark (0.2 eV and 25%, with differences under 50% off and 85% right in sign). RPBE met it. Trends between faces are barely tested. No measured case had a halogen, a precursor or a large ligand, or was on Mo or a silicide.", "In all 26 whole reactions that were checked against tabulated enthalpies (of metal halides, carbonyls and RuO₄), all four methods put the way from the gaseous precursor to the film too far uphill, by a mean 1.6 to 1.9 eV a molecule (47% to 57% of the mean size). Their spread doesn't show this error, and how it's shared among the steps is unknown.", "A random 162 steps were searched again on PET-MAD alone, about three times as hard and from another seed. In rev-vdW-DF2 its top was over 0.1 eV lower (about 14% of a typical barrier) in 24, and that much higher in 11. Only 10 of the lower ones were converged saddles that lead to the products, and those were at most 0.5 eV lower.", "As a test of the program alone, VASP made r²SCAN+rVV10 single points on the same structures for 1099 steps of smaller fragments without spin. Its barriers differed from our DFT code's by a mean 0.004 eV (0.6% of their mean size), and by at most 0.03."], "outcome": "In DFT a rough band between a minimum of the reactants and one of the products showed no saddle above both, so the top is the highest minimum on it.", "top_above_the_reactants_eV": {"rev-vdW-DF2": 0.67, "r²SCAN+rVV10": 0.53, "optB88-vdW": 0.63, "RPBE": 0.82, "range": "0.29 eV, 44% of their mean size (0.14 eV without RPBE)"}, "reaction_energy_eV": {"rev-vdW-DF2": 0.71, "r²SCAN+rVV10": 0.51, "optB88-vdW": 0.66, "RPBE": 0.53, "range": "0.20 eV, 33% of their mean size (0.20 eV without RPBE)", "signs": "agree"}, "rates": {"about": "By transition-state theory, at kT/h over the highest in free energy of the top and the two sides, with no tunnelling, diffusion or count of equivalent paths. Where two fragments meet, a constant is per site, and is to be multiplied by both coverages. The adsorbate's atoms vibrate harmonically on a rigid slab, with imaginary modes and those under 50 cm⁻¹ raised to that, which understates the entropy of what is loosely bound.", "°C": [200, 300, 400], "forward": {"rev-vdW-DF2_zero_point_change_to_the_top_eV": -0.04, "rev-vdW-DF2_prefactor_over_the_top_at_300_°C_per_s": "2.5e+13", "log10_rate_constant_per_s": {"rev-vdW-DF2": [6.6, 7.9, 8.8], "r²SCAN+rVV10": [8.1, 9.1, 9.8], "optB88-vdW": [7.0, 8.2, 9.1], "RPBE": [5.1, 6.6, 7.7], "range": [3.0, 2.5, 2.1], "range_without_RPBE": [1.5, 1.2, 1.0]}}, "backward": {"rev-vdW-DF2_zero_point_change_to_the_top_eV": 0.03, "rev-vdW-DF2_prefactor_over_the_top_at_300_°C_per_s": "1.0e+13", "log10_rate_constant_per_s": {"rev-vdW-DF2": [13.0, 13.1, 13.1], "r²SCAN+rVV10": [12.4, 12.6, 12.7], "optB88-vdW": [12.9, 13.0, 13.0], "RPBE": [9.5, 10.2, 10.7], "range": [3.5, 2.9, 2.4], "range_without_RPBE": [0.6, 0.5, 0.4]}}}, "in_rev-vdW-DF2": {"apart": {"Hf(cyclo[CCHCHCHCH])(N(CH3)2)3*": "Hf to 3 Hf and 1 N; N to 1 Hf (×2); C to 1 Hf (×3)", "Hf(N(CH3)2)3*": "Hf to 4 Hf and 1 N; N to 1 Hf (×2)", "cyclo[CCHCHCHCH]*": "C to 1 Hf (×3)"}, "along_the_path": {"before": {"eV_against_the_top_on_the_structures_mesh": -0.69, "parting_Hf1–C29_Å": 2.24, "bonded": "Hf to 3 Hf and 1 N; N to 1 Hf (×2); C to 1 Hf (×3)"}, "top": {"eV_against_the_top_on_the_structures_mesh": 0.0, "parting_Hf1–C29_Å": 3.54, "bonded": "Hf to 4 Hf and 1 N; N to 1 Hf (×2); C to 1 Hf (×3)"}, "after": {"eV_against_the_top_on_the_structures_mesh": 0.0, "parting_Hf1–C29_Å": 3.54, "bonded": "Hf to 4 Hf and 1 N; N to 1 Hf (×2); C to 1 Hf (×3)"}}, "at_the_top": {"bonds_to_the_slab_Å": {"Hf1–N(s)": [2.24], "Hf1–Hf(s)": [3.05, 3.23, 3.23, 3.5], "N15–Hf(s)": [2.32], "N24–Hf(s)": [2.32], "C29–Hf(s)": [2.33], "C30–Hf(s)": [2.71], "C36–Hf(s)": [2.71]}, "own_bonds_Å": {"Hf1–C2": 2.69, "Hf1–N6": 2.03, "C2–N6": 1.45, "N6–C7": 1.44, "Hf1–N15": 2.29, "C11–N15": 1.47, "N15–C16": 1.47, "Hf1–N24": 2.29, "C20–N24": 1.47, "N24–C25": 1.47, "C29–C30": 1.45, "C30–C32": 1.43, "C32–C34": 1.41, "C29–C36": 1.45, "C34–C36": 1.43}, "bader_charge_e": -1.46, "bader_charges_e": {"Hf1": 1.75, "C2": 0.3, "N6": -1.15, "C7": 0.36, "C11": 0.3, "N15": -1.22, "C16": 0.31, "C20": 0.31, "N24": -1.22, "C25": 0.3, "C29": -0.5, "C30": -0.2, "C32": -0.15, "C34": -0.15, "C36": -0.2}, "work_function_eV": {"clean": 2.87, "with_it": 2.9}, "d_band_centre_of_the_bonded_atoms_when_clean_eV": 1.44, "largest_move_of_a_slab_atom_Å": 0.26, "wavenumbers_cm-1": "20 56 61 75 82 84 94 117 123 132 134 153 174 175 177 186 199 201 209 217 232 235 243 250 256 285 292 300 302 314 324 386 396 473 477 496 587 625 665 721 756 802 808 831 887 900 905 997 1010 1026 1027 1038 1047 1053 1064 1064 1086 1098 1106 1110 1112 1112 1123 1161 1200 1201 1242 1252 1308 1358 1366 1367 1372 1387 1391 1394 1398 1407 1409 1414 1420 1421 1421 1435 1437 1441 1449 1449 1474 2729 2766 2767 2773 2774 2827 2850 2857 2878 2882 2883 2888 2890 2954 3011 3013 3014 3015 3076 3093 3116 3117", "structure_Å": "Hf1 0.00 0.00 2.27; C2 -0.38 -0.64 4.85; H3 -1.25 -0.33 5.48; H4 0.18 0.31 4.64; H5 0.29 -1.26 5.48; N6 -0.78 -1.30 3.62; C7 -1.51 -2.52 3.83; H8 -2.45 -2.34 4.41; H9 -1.78 -2.96 2.86; H10 -0.92 -3.26 4.41; C11 2.06 -2.32 2.85; H12 2.02 -2.33 3.96; H13 3.00 -2.86 2.57; H14 1.20 -2.88 2.47; N15 2.08 -0.95 2.33; C16 3.19 -0.25 2.96; H17 3.14 -0.33 4.07; H18 3.16 0.81 2.70; H19 4.18 -0.68 2.66; C20 -1.72 2.70 2.96; H21 -2.56 3.37 2.65; H22 -0.77 3.17 2.70; H23 -1.77 2.62 4.07; N24 -1.82 1.39 2.33; C25 -3.02 0.73 2.85; H26 -3.94 1.31 2.57; H27 -3.11 -0.29 2.47; H28 -3.01 0.68 3.96; C29 1.82 3.03 2.19; C30 3.25 3.21 2.35; H31 3.99 2.41 2.45; C32 3.58 4.58 2.56; H33 4.56 4.98 2.81; C34 2.37 5.31 2.56; H35 2.25 6.37 2.82; C36 1.31 4.38 2.35; H37 0.25 4.65 2.45; Hf(s) -1.80 1.45 0.01; Hf(s) 1.38 2.30 0.02; Hf(s) -1.02 -1.71 -0.05; Hf(s) 2.13 -0.91 0.01; N(s) 0.20 0.33 0.06; Hf(s) 4.44 3.03 -0.08; Hf(s) 0.59 5.34 -0.08"}}, "notes": ["Whatever has over nine atoms other than H is in a wider cell than the rest. Each energy is taken against its own cell's clean slab.", "Another path has a saddle in rev-vdW-DF2, at +0.51 eV from this top.", "In rev-vdW-DF2 the top lies below the reactants or the products, so the barrier is only the rise to the higher of those."], "doubts": ["Some of these results are doubtful; see the notes after them."], "notes_on_the_results": {"doubts": ["Hf(cyclo[CCHCHCHCH])(N(CH3)2)3* has a ring that lies on the slab, and holds its Hf by only one carbon, so it's well on the way to splitting."]}, "run_times": ["a search for a fragment's poses with the learned potential PET-MAD (157 atoms): 2,366 s on 16 vCPUs (Intel Xeon).", "a search for a step's saddles with the learned potential PET-MAD (157 atoms): 4,176 s on 16 vCPUs (AMD EPYC).", "rev-vdW-DF2 search for a saddle and its ends in our DFT code, with the learned potential PET-MAD choosing the steps (157 atoms): 15,284 s on 16 vCPUs (Intel Xeon).", "rev-vdW-DF2 relaxation of a slab in our DFT code (120 atoms): 125 s on 16 vCPUs (AMD EPYC).", "a run of our DFT code that needed more memory, 2 runs (120 to 157 atoms): 316 to 345 s each on 16 vCPUs (AMD EPYC).", "rev-vdW-DF2 single point on a slab in our DFT code, with a search for lower electronic states, 2 runs (120 to 157 atoms): 633 to 1,102 s each on 32 vCPUs (AMD EPYC, Intel Xeon).", "r²SCAN+rVV10 single point on a slab in our DFT code, with a search for lower electronic states, 2 runs (120 to 157 atoms): 588 to 994 s each on 16 vCPUs (AMD EPYC, Intel Xeon).", "optB88-vdW single point on a slab in our DFT code, with a search for lower electronic states, 2 runs (120 to 157 atoms): 195 to 323 s each on 16 vCPUs (AMD EPYC, Intel Xeon).", "RPBE single point on a slab in our DFT code, with a search for lower electronic states, 2 runs (120 to 157 atoms): 226 to 368 s each on 16 vCPUs (Intel Xeon).", "rev-vdW-DF2 single point on a slab in our DFT code, with a search for lower electronic states (120 atoms): 122 s on 16 vCPUs (AMD EPYC).", "searches for saddles and their ends with a learned potential, and not DFT (157 atoms): 41 s on one shared H100.", "rev-vdW-DF2 force constants of an adsorbate by finite differences in our DFT code, 7 runs (157 atoms): 1,755 to 3,158 s each on 16 vCPUs (AMD EPYC, Intel Xeon)."]}